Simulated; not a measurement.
{"formula": "Nd2GeO5", "space_group": "P2_1/c", "property": "Bader charges", "method": {"name": "r²SCAN, with Bader's analysis of the density", "program": "our DFT code", "known_error": "In our tests on ten compounds of lanthanides with 4f in the core, our DFT code's charge on the lanthanide was 0.03 to 0.08 e higher than VASP's, and no other element's differed by more."}, "notes": ["Sites are numbered by element in the order of the structure's list, and are given only where an element's atoms differ by 0.05 e or more.", "A Bader charge is not an oxidation state: in a salt it's usually smaller, and in an alloy it also counts how the atoms share the space.", "Our own script averages the atoms' charges, and gives any maximum of the density on a bond between two like atoms of a non-metal or metalloid to those atoms.", "The remaining notes are on the crystal's structure and ground state.", "Nd is calculated as trivalent, with its 4f electrons held in the core, so their moment and levels are left out. Its PAW file is pslibrary's, regenerated with an added f projector that was set by agreement with VASP.", "The gap in r²SCAN is usually too narrow, but the 4f levels that are left out, above all Pr's and Tb's, can really lie inside a wide gap, and make the real one narrower still."], "caution": "The crystal's structure or ground state is in some doubt; see the notes after the results.", "structure": {"cell": {"a": 9.501, "b": 7.269, "c": 7.015, "beta": 106.45}, "sites": [["Nd", "4e", 0.0256, 0.1268, 0.2328], ["Nd", "4e", 0.3759, 0.1378, 0.0656], ["Ge", "4e", 0.3001, 0.5894, 0.0313], ["O", "4e", 0.1103, 0.6329, 0.9919], ["O", "4e", 0.1139, 0.1177, 0.9429], ["O", "4e", 0.2892, 0.081, 0.344], ["O", "4e", 0.3848, 0.0508, 0.7341], ["O", "4e", 0.3943, 0.7128, 0.5154]], "relaxed_in": "r²SCAN", "starting_structure": "a calculated one from the Materials Project"}, "values": {"mean_charges_e": {"Nd": 2.25, "Ge": 2.42, "O": -1.38}, "charges_of_unlike_sites_e": {"Nd1": 2.22, "Nd2": 2.28, "O1": -1.39, "O2": -1.42, "O3": -1.39, "O4": -1.36, "O5": -1.35}, "mean_basin_volumes_Å3": {"Nd": 16.5, "Ge": 8.2, "O": 15.0}}, "ground_state": {"method": "r²SCAN", "program": "our DFT code", "energy_above_hull_meV_per_atom": 0, "magnetic_order_without_4f_moments": "none"}, "notes_on_the_results": {"notes": ["The remaining notes are on the crystal's structure and ground state.", "Learned potentials relaxed some other structures of this formula and put them higher, and DFT didn't calculate them, so one may still be lower."]}, "run_times": {"this_property": ["Our DFT code, r²SCAN single point with Bader charges (32 atoms, 90 k-points): 35 s on 16 vCPUs (AMD EPYC)."]}}